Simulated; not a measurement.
{"formula": "BaLaNpO6", "space_group": "P-31c", "property": "refractive index and optical absorption", "method": {"name": "r²SCAN with spin–orbit coupling, by independent particles, with the shift that would give HSE06's gap without the coupling, and without excitons, local fields or phonons", "program": "dft", "known_error": "In our tests it missed 15 measured gaps of compounds of Tl, Pb or Bi by 0.4 eV on average, mostly too low, and eight refractive indices were 4% too high."}, "notes": ["Each transition is smeared by 0.1 eV, which limits how well an onset is placed.", "The remaining notes are on the crystal's structure and ground state.", "Where empty 5f levels set the gap, that in r²SCAN can be far narrower than a hybrid functional's, and we haven't tested it against measurement.", "With spin–orbit coupling a gap in r²SCAN is usually too narrow, so it needn't be nearer the real one than the gap without."], "values": {"refractive_index_at_long_wavelengths": 1.97, "electronic_permittivity": 3.87, "refractive_index_at_589_nm": 2.03, "refractive_index_at_589_nm_by_polarisation": {"across c": 2.08, "along c": 1.92}, "birefringence_at_long_wavelengths": 0.147, "birefringence_at_589_nm": 0.163, "abbe_number": 18, "onset_of_direct_absorption_at_1_per_μm_eV": 2.93, "onset_above_band_gap_eV": 0.07, "onset_of_direct_absorption_at_10_per_μm_eV": 4.4, "direct_absorption_at_589_nm_per_μm": 0, "efficiency_of_an_ideal_solar_cell_0.5_μm_thick_by_direct_absorption_percent": 4.7}, "structure": {"cell": {"a": 6.127, "c": 10.196}, "sites": [["Ba", "2b", 0, 0, 0], ["La", "2c", "1/3", "2/3", 0.25], ["Np", "2d", "2/3", "1/3", 0.25], ["O", "12i", 0.0468, 0.3969, 0.6447]], "relaxed_in": "r²SCAN", "starting_structure": "a calculated one from the Alexandria database"}, "ground_state": {"method": "r²SCAN", "program": "dft", "energy_above_hull_meV_per_atom": 102, "magnetic_order": "none"}, "notes_on_the_results": {"notes": ["Every transition is moved up by 1.69 eV, which without the coupling would make the least direct gap 3.17 eV, as in HSE06. The coupling narrows r²SCAN's least direct gap by 0.29 eV, to 1.19 eV, which the shift makes 2.88 eV. It narrows r²SCAN's band gap by 0.30 eV, and the same change turns the 3.16 eV in HSE06 into 2.86 eV.", "The polarisations' onsets lie close together: their spread, from where one reaches 1 per μm to where all do, is 0.02 eV.", "Up to 10 eV, the mean ε₂, smoothed by 0.1 eV, has peaks of 0.75 at 3.7 eV, 4.3 at 4.9 eV, 5.9 at 7.6 eV and 4.6 at 8.9 eV.", "Sunlight (AM1.5G) offers 2.7 mA/cm² above the band gap of 2.86 eV, of which a film 500 nm thick on a mirror, with no reflection at its front, absorbs 2.0. With only the radiative loss of a perfect absorber with that gap, a film's efficiency would be 4.7%. That is as uncertain as the absorption near the edge.", "Without the coupling, by the same functional and shift, absorption would reach 1 per μm at 3.30 eV, which is 0.14 eV above its band gap of 3.16 eV; the index at 589 nm would be 2.03; the Abbe number would be 20.9; a film's efficiency would be 1.9%.", "With an empty 5f shell, the real absorption can begin far under HSE06's gap. UO₃'s begins about 1 eV under it (Wei et al., Chem. Sci. 16, 6744, 2025), and uranyl salts absorb from 2.5 eV (Skrodzki et al., Sci. Rep. 8, 11629, 2018), though our HSE06 gives UO₂F₂ a gap of 5.0 eV. The shift exceeds the unshifted direct gap with the coupling, so the strength of the absorption near the edge is uncertain. r²SCAN misplaces the f levels of La and Np, so the transitions from or to them are unreliable."]}, "run_times": {"this_property": ["r²SCAN single point (18 atoms, 48 k-points): 16 s on 4 vCPUs (Intel Xeon).", "HSE06 single point with band energies (18 atoms, 48 k-points, bands at 2 k-points): 76 s on 16 vCPUs (AMD EPYC).", "r²SCAN+SOC single point with band energies (18 atoms, 48 k-points, with a search for the band edges over many further k-points): 2.8 min on 16 vCPUs (AMD EPYC).", "r²SCAN+SOC single point with independent-particle optics (18 atoms, 48 k-points, 3,072-point k-mesh for the optics, 248 empty bands): 42 min on 32 vCPUs (AMD EPYC).", "r²SCAN single point with independent-particle optics (18 atoms, 48 k-points, 3,072-point k-mesh for the optics, 124 empty bands): 2.6 min on 16 vCPUs (AMD EPYC).", "r²SCAN single point with independent-particle optics (18 atoms, 75 k-points, 124 empty bands, k·p interpolation between the k-points): 13 min on 4 vCPUs (Intel Xeon).", "Together these used 25 vCPU-hours."]}}